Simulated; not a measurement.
{"material": "amorphous SiO₂/largely crystalline HfO₂ with an oxide layer of 75% Ba and 25% Tb", "family": "dipole layers between amorphous silica and largely crystalline hafnia", "design": {"dopant": "Tb", "codopant": "Ba", "share": 75}, "added_cations_1e14_per_cm2": {"Ba": 5.44, "Tb": 1.81}, "method": "Learned potentials made this structure. NEP89 quenched the two films, and PET-MAD relaxed them, and then, with every mass set to 25 u, melted the middle of the stack at 5000 K, held it at 3200 K for 4.5 ps, cooled it to 1400 K in 9 ps and then to 100 K, and relaxed it. r²SCAN in our DFT code at 500 eV (PAW, Γ point, dipole correction) then relaxed it for up to 12 steps, towards 0.12 eV/Å. Atoms tagged 0 stayed where the potentials put them, and those tagged 2 moved as one body. The undoped stacks' and crystalline oxides' values were calculated beforehand in our DFT code, with the same PAW files. A threshold shift is the vacuum step of a blank, which is the same stack with a layer of HfO₂, less this stack's. The learned potential is poor for open 4f shells, so it melted Y in place of Tb, and only the DFT relaxation tells the two apart. There Tb is trivalent, with its 4f electrons held in the core, so their levels are left out of the gap.", "check_against_measurements": "This method missed its check: for six elements, differences between mean shifts were 0.32 V off, where 0.25 was allowed and predicting no change gives 0.44. That supports a large change's direction, and not its size. The other quantities are unchecked. No measured shift was compared for Ba. No measured shift was compared for Tb.", "limits": "There is no silicon channel, gate metal or fixed charge, and the layer was put at the interface by hand. The potentials have no explicit long-range electrostatics. PET-MAD's energies favour large dipoles more than r²SCAN's do, so it probably exaggerates differences between layers. The slab's free faces can set its gap. The melt's height is fixed by an assumed volume for each oxide, which the added thickness mostly repeats.", "note": "This is one small glass. Its step scatters from glass to glass by 0.6 to 1.2 V, depending on the layer, so only the mean of many is a prediction. A state's shares are as our DFT code divides it among the atoms, and another division would give other shares.", "caution": "Some of these results are doubtful; see the notes after them.", "zero_of_the_shifts": "The blank only adds HfO₂ to HfO₂, which should shift nothing, yet its vacuum step lies 0.26 ± 0.05 V from that of the stack with no layer, for an unknown cause. So the zero of these shifts is unsure by about that much, and those from the blank were mostly more negative than the measured ones.", "threshold_shift_of_all_cells_V": {"mean": -1.059, "standard_error": 0.084, "cells": 127, "mean_from_the_stack_with_no_layer": -0.798}, "r2SCAN": {"vacuum_step_hafnia_less_silica_eV": 0.676, "slab_gap_eV": 3.331, "highest_filled_state_shares": {"O": 0.96, "Si": 0.0, "Hf": 0.04, "Ba": 0.0, "Tb": 0.0}, "lowest_empty_state_shares": {"O": 0.63, "Si": 0.13, "Hf": 0.03, "Ba": 0.2, "Tb": 0.0}, "threshold_shift_V": -2.534, "largest_force_left_eV_per_angstrom": 0.096, "dopants": {"Ba": {"effective_coordination_number": 4.64, "oxygen_bond_angstrom": 2.635, "share_of_its_oxygens_on_Si": 0.29, "share_of_its_oxygens_on_Hf": 0.79}, "Tb": {"effective_coordination_number": 5.49, "oxygen_bond_angstrom": 2.287, "share_of_its_oxygens_on_Si": 0.0, "share_of_its_oxygens_on_Hf": 1.0}}, "Si_O_Si_bridges": 46, "oxygens_on_one_Si": 4, "O_O_bonds": 0}, "structure_from_the_learned_potentials": {"cell_angstrom": [10.5, 10.5, 30.0], "elements": "O O Si O Si O O O O O Si Si O O O O O O O Si O O Si O O O O O Si O O O O Si O Si O Si O O Si O O O Si O O O Si O Si Si Si Si Si O O O O O O O O O Si Si Si Si O Si O Si Hf O O O Hf Hf O O O O O O Hf Hf O O O O O O O O O O O O O O O Hf Hf O O Hf Hf O O Hf Hf O O O Hf O O Hf Hf Hf O Hf O O O O O Hf O O Hf Hf O Hf O O O O Hf Hf O O Hf Hf Ba Ba Tb O O O O Tb O O Ba O Ba Ba O Ba O", "tags": "00010011011110000011101100110101000001010110010010111111110011111000000011221221212122212111122122222211211112222122112211212112221121111212111211111111111111111", "positions_angstrom": [[3.497, 2.172, 6.451], [4.709, 10.22, 8.778], [0.591, 2.062, 8.813], [7.513, 2.602, 9.59], [2.102, 1.363, 6.461], [1.678, 7.81, 5.353], [0.737, 1.944, 10.427], [3.311, 3.916, 12.017], [9.574, 1.588, 8.469], [8.618, 0.44, 10.651], [6.925, 4.06, 9.939], [9.318, 5.347, 11.632], [5.667, 3.873, 10.953], [1.025, 2.388, 5.796], [9.637, 4.157, 6.544], [4.038, 8.484, 6.005], [7.383, 0.137, 8.42], [5.687, 0.768, 6.611], [4.504, 8.46, 11.036], [4.652, 4.855, 11.798], [10.23, 6.075, 10.469], [10.448, 8.305, 9.086], [4.652, 1.031, 9.756], [7.967, 4.911, 10.83], [1.365, 6.654, 7.734], [8.922, 6.267, 8.165], [8.248, 7.808, 10.355], [2.302, 7.717, 10.019], [2.509, 8.99, 6.111], [9.978, 1.148, 12.711], [2.26, 10.498, 5.586], [3.42, 1.482, 10.707], [4.19, 7.248, 8.382], [8.236, 1.189, 9.288], [9.948, 6.637, 5.818], [6.011, 10.142, 7.752], [7.526, 5.428, 6.124], [3.895, 7.361, 9.987], [5.747, 3.474, 6.526], [5.292, 9.914, 13.11], [4.978, 2.168, 7.065], [8.686, 9.295, 12.63], [9.891, 4.249, 12.573], [4.911, 2.234, 8.709], [9.001, 5.64, 6.673], [6.561, 7.75, 12.41], [5.216, 6.1, 6.486], [1.629, 1.094, 8.01], [0.872, 1.065, 11.792], [0.963, 3.523, 8.173], [5.088, 8.377, 12.573], [9.427, 7.098, 9.455], [5.782, 0.796, 12.459], [3.362, 2.319, 12.117], [8.088, 7.906, 11.981], [4.167, 5.959, 10.708], [5.829, 0.749, 10.848], [1.957, 1.863, 12.8], [6.573, 4.87, 8.579], [2.074, 9.091, 7.664], [1.269, 10.045, 11.742], [4.087, 7.72, 13.649], [7.321, 1.104, 12.916], [4.72, 1.918, 12.968], [8.641, 0.379, 12.243], [6.244, 4.941, 6.972], [4.938, 7.596, 7.014], [1.471, 7.997, 8.659], [6.199, 8.6, 7.286], [1.042, 6.544, 6.135], [1.518, 5.007, 5.851], [0.704, 3.779, 6.571], [1.091, 5.09, 18.329], [2.732, 9.585, 18.413], [6.338, 6.537, 22.832], [9.838, 4.014, 22.642], [2.69, 3.627, 20.608], [8.087, 5.422, 23.124], [8.083, 9.301, 24.578], [7.856, 10.398, 20.749], [6.338, 4.013, 22.64], [8.273, 5.383, 21.043], [2.837, 6.536, 22.833], [6.872, 2.755, 16.978], [4.587, 5.423, 23.124], [1.086, 0.174, 23.11], [8.09, 6.862, 24.644], [0.813, 2.91, 19.736], [9.836, 1.294, 22.824], [0.716, 0.649, 17.728], [2.957, 4.119, 18.614], [5.564, 2.669, 19.374], [4.143, 8.269, 20.277], [4.585, 9.302, 24.582], [4.587, 6.861, 24.647], [1.142, 5.008, 20.906], [6.334, 9.265, 22.628], [4.585, 4.048, 24.593], [9.837, 6.539, 22.822], [4.585, 1.606, 24.638], [9.837, 9.268, 22.626], [6.338, 8.012, 24.214], [4.812, 6.421, 15.275], [4.786, 0.099, 21.049], [2.837, 9.263, 22.628], [5.041, 3.407, 17.453], [9.678, 3.977, 20.581], [2.978, 1.672, 19.934], [3.654, 1.889, 16.976], [1.086, 5.422, 23.123], [9.837, 8.01, 24.209], [1.088, 4.048, 24.595], [1.086, 1.606, 24.64], [6.518, 7.089, 15.523], [2.837, 8.011, 24.215], [2.836, 1.289, 22.822], [9.599, 4.765, 18.691], [2.008, 2.008, 18.158], [9.837, 2.755, 24.222], [6.336, 2.755, 24.22], [4.835, 4.494, 15.751], [8.974, 3.027, 17.087], [8.086, 4.048, 24.596], [9.339, 2.221, 15.4], [2.835, 4.012, 22.639], [4.285, 5.16, 20.821], [6.168, 10.078, 18.734], [4.585, 0.173, 23.108], [1.082, 6.861, 24.644], [6.336, 1.289, 22.826], [7.065, 1.317, 19.438], [4.272, 6.602, 19.086], [8.086, 1.606, 24.642], [2.974, 10.03, 20.354], [1.094, 10.403, 20.927], [1.626, 8.794, 15.524], [0.912, 6.221, 16.724], [1.085, 9.301, 24.58], [1.546, 8.118, 17.41], [8.086, 0.176, 23.109], [0.824, 3.384, 17.08], [4.048, 7.255, 17.014], [6.088, 9.025, 20.473], [2.837, 2.755, 24.218], [1.481, 8.001, 12.932], [4.687, 9.886, 16.687], [6.41, 4.495, 20.36], [5.581, 5.16, 18.353], [5.233, 5.342, 13.18], [8.704, 1.305, 18.352], [8.06, 2.825, 20.444], [10.018, 10.301, 19.404], [8.736, 4.74, 16.072], [8.961, 6.681, 12.605], [0.72, 0.641, 15.219], [6.321, 7.239, 19.624], [7.182, 3.828, 14.312], [0.506, 4.49, 14.802], [10.271, 8.503, 18.215], [8.118, 6.792, 17.563], [2.207, 6.738, 18.915]]}, "structure_after_r2SCAN": {"cell_angstrom": [10.5, 10.5, 30.0], "elements": "O O Si O Si O O O O O Si Si O O O O O O O Si O O Si O O O O O Si O O O O Si O Si O Si O O Si O O O Si O O O Si O Si Si Si Si Si O O O O O O O O O Si Si Si Si O Si O Si Hf O O O Hf Hf O O O O O O Hf Hf O O O O O O O O O O O O O O O Hf Hf O O Hf Hf O O Hf Hf O O O Hf O O Hf Hf Hf O Hf O O O O O Hf O O Hf Hf O Hf O O O O Hf Hf O O Hf Hf Ba Ba Tb O O O O Tb O O Ba O Ba Ba O Ba O", "tags": "00010011011110000011101100110101000001010110010010111111110011111000000011221221212122212111122122222211211112222122112211212112221121111212111211111111111111111", "positions_angstrom": [[3.497, 2.172, 6.451], [4.709, 10.22, 8.778], [0.591, 2.062, 8.813], [7.533, 2.609, 9.572], [2.102, 1.363, 6.461], [1.678, 7.81, 5.353], [0.783, 1.859, 10.404], [3.241, 3.776, 11.912], [9.574, 1.588, 8.469], [8.592, 0.391, 10.624], [6.929, 4.05, 9.933], [9.352, 5.312, 11.58], [5.634, 3.815, 10.872], [1.025, 2.388, 5.796], [9.637, 4.157, 6.544], [4.038, 8.484, 6.005], [7.383, 0.137, 8.42], [5.687, 0.768, 6.611], [4.571, 8.311, 11.031], [4.549, 4.739, 11.672], [10.243, 6.04, 10.403], [10.448, 8.305, 9.086], [4.667, 1.019, 9.752], [7.942, 4.913, 10.843], [1.365, 6.654, 7.734], [8.922, 6.267, 8.165], [8.256, 7.79, 10.352], [2.311, 7.725, 10.002], [2.509, 8.99, 6.111], [9.998, 1.111, 12.61], [2.26, 10.498, 5.586], [3.409, 1.37, 10.685], [4.19, 7.248, 8.382], [8.236, 1.189, 9.288], [9.948, 6.637, 5.818], [6.011, 10.142, 7.752], [7.526, 5.428, 6.124], [3.879, 7.294, 9.975], [5.747, 3.474, 6.526], [5.358, 9.828, 13.043], [4.978, 2.168, 7.065], [8.685, 9.266, 12.627], [9.964, 4.177, 12.432], [4.911, 2.234, 8.709], [9.001, 5.64, 6.673], [6.624, 7.642, 12.43], [5.216, 6.1, 6.486], [1.629, 1.094, 8.01], [0.891, 0.924, 11.747], [0.963, 3.523, 8.173], [5.151, 8.27, 12.575], [9.431, 7.098, 9.451], [5.806, 0.741, 12.436], [3.347, 2.19, 12.104], [8.134, 7.862, 11.985], [4.017, 5.831, 10.596], [5.854, 0.743, 10.821], [1.965, 1.704, 12.784], [6.573, 4.87, 8.579], [2.074, 9.091, 7.664], [1.245, 9.893, 11.74], [4.182, 7.638, 13.672], [7.334, 1.074, 12.881], [4.714, 1.833, 12.938], [8.65, 0.348, 12.22], [6.244, 4.941, 6.972], [4.938, 7.596, 7.014], [1.471, 7.997, 8.659], [6.199, 8.6, 7.286], [1.042, 6.544, 6.135], [1.518, 5.007, 5.851], [0.704, 3.779, 6.571], [1.185, 4.49, 18.098], [2.813, 9.129, 18.118], [6.506, 5.968, 22.494], [10.006, 3.444, 22.304], [2.831, 3.04, 20.3], [8.255, 4.852, 22.786], [8.251, 8.731, 24.24], [8.045, 9.768, 20.486], [6.506, 3.443, 22.302], [8.468, 4.794, 20.696], [3.005, 5.967, 22.495], [6.872, 2.486, 16.349], [4.755, 4.853, 22.786], [1.254, -0.395, 22.772], [8.258, 6.292, 24.306], [0.936, 2.252, 19.475], [10.004, 0.724, 22.486], [0.707, 0.123, 17.453], [3.062, 3.542, 18.317], [5.752, 2.147, 18.901], [4.303, 7.747, 19.921], [4.753, 8.732, 24.243], [4.755, 6.292, 24.309], [1.272, 4.408, 20.517], [6.502, 8.695, 22.29], [4.753, 3.478, 24.255], [10.005, 5.97, 22.484], [4.753, 1.036, 24.3], [10.005, 8.698, 22.288], [6.506, 7.442, 23.876], [4.788, 6.014, 15.104], [5.015, -0.435, 20.685], [3.005, 8.693, 22.289], [5.058, 2.934, 17.058], [9.783, 3.294, 20.285], [3.168, 1.115, 19.609], [3.732, 1.339, 16.652], [1.254, 4.852, 22.784], [10.005, 7.44, 23.871], [1.256, 3.479, 24.256], [1.254, 1.036, 24.302], [6.602, 6.329, 15.336], [3.005, 7.441, 23.877], [3.004, 0.719, 22.484], [9.662, 4.064, 18.382], [2.087, 1.413, 17.868], [10.005, 2.186, 23.884], [6.504, 2.185, 23.882], [4.532, 4.09, 15.451], [8.919, 2.53, 16.767], [8.254, 3.478, 24.258], [9.403, 1.712, 15.134], [3.003, 3.443, 22.301], [4.424, 4.586, 20.495], [6.398, 9.417, 18.444], [4.753, -0.397, 22.77], [1.25, 6.291, 24.306], [6.504, 0.72, 22.488], [7.105, 0.714, 19.304], [4.356, 6.04, 18.834], [8.254, 1.036, 24.304], [3.139, 9.521, 20.05], [1.256, 9.864, 20.6], [1.642, 8.21, 15.282], [1.025, 5.663, 16.514], [1.253, 8.731, 24.242], [1.687, 7.543, 17.186], [8.254, -0.394, 22.771], [0.974, 2.817, 16.818], [4.049, 6.875, 16.806], [6.262, 8.38, 20.181], [3.005, 2.185, 23.88], [1.562, 7.678, 12.853], [4.816, 9.455, 16.469], [6.564, 3.994, 19.993], [5.629, 4.662, 17.97], [5.101, 5.274, 13.032], [8.598, 0.824, 18.042], [8.142, 2.188, 20.274], [10.093, 9.752, 19.173], [8.951, 4.295, 15.79], [9.042, 6.644, 12.564], [0.646, 0.048, 15.024], [6.463, 6.55, 19.427], [7.264, 3.829, 14.099], [0.735, 3.937, 14.607], [10.405, 7.946, 17.985], [8.313, 6.258, 17.357], [2.315, 6.166, 18.68]]}, "notes_on_the_results": {"known_limit": "Where our DFT code holds a lanthanide's 4f shell in the core, it uses pslibrary's PAW files with an added f projector. That projector was set by agreement with VASP, so a repeat in VASP isn't wholly independent. "}, "run_times": ["melt and quench of 2 cells with the learned potential PET-MAD, 64 runs (161 atoms): 2,252 to 5,806 s each on 4 vCPUs (AMD EPYC, Intel Xeon).", "r²SCAN relaxation in our DFT code, 127 runs (161 atoms): 147 to 1,047 s each on 16 vCPUs (AMD EPYC, Intel Xeon).", "HSE06 single point in our DFT code, 4 runs (161 atoms): 501 to 868 s each on 16 vCPUs (AMD EPYC, Intel Xeon)."]}